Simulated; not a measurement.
{"formula": "RbAg3HfS4", "space_group": "P-43m", "property": "relaxed structure and formation energy", "method": {"name": "r²SCAN+rVV10", "program": "dft"}, "notes": ["A learned potential took the relaxation's first steps, and DFT finished it. No distortion of lower symmetry was looked for, except any that an order of spins or orbitals brings, so the crystal may be unstable against one.", "The values with spin–orbit coupling rest on a further run, with no atom moved. All the others leave it out.", "The hull is built from a list of measured and predicted phases of these elements, in the same method. Most of those were relaxed by a learned potential and then loosely by DFT, which in a few left the potential's cell as it was.", "In our tests the cohesive energies of 22 transition metals missed by 0.4 eV per atom on average, and a compound carries its elements' errors in proportion.", "The formation energy is relative to bcc Rb, fcc Ag, hcp Hf and orthorhombic S₈.", "Our list of phases has no other structure of this formula, so none was compared.", "r²SCAN+rVV10 puts Cu's and Ag's filled d levels too high, so such a compound's gap is typically 0.6 to 1.1 eV too narrow, and can close."], "caution": "Some of these results are doubtful; see the notes after them.", "values": {"formation_energy_eV_per_atom": -0.873, "energy_above_hull_meV_per_atom": 85, "cohesive_energy_eV_per_atom": 4.13, "band_gap_eV": 1.61, "gap_is_direct": false, "least_direct_gap_eV": 2.3, "density_g_per_cm3": 4.77, "volume_Å3_per_atom": 27.66, "magnetic_order": "none", "formation_energy_with_spin_orbit_eV_per_atom": -0.871, "band_gap_with_spin_orbit_eV": 1.55, "least_direct_gap_with_spin_orbit_eV": 2.21, "dimensions_of_bonding": 3, "is_polar": false, "nearest_neighbours_Å": {"Hf–S": 2.38, "Ag–S": 2.63, "Rb–S": 3.07}, "neighbours": {"Rb": "4 S at 3.07 Å [RbS₄ tetrahedron]", "Ag": "4 S at 2.63 Å and 2 Hf at 3.15 Å [AgS₄ tetrahedron, angles 95 to 117°]", "Hf": "4 S at 2.38 Å and 6 Ag at 3.15 Å [HfS₄ tetrahedron]", "S": "1 Hf at 2.38 Å, 3 Ag at 2.63 Å and 1 Rb at 3.07 Å"}, "lowest_mixture_of_other_formulas": [{"formula": "RbAgHfS3", "space_group": "Pnma", "share_of_atoms": 0.667, "formation_energy_eV_per_atom": -1.383, "structure_is_from": "OQMD"}, {"formula": "Ag2S", "space_group": "P2_1/c", "share_of_atoms": 0.333, "formation_energy_eV_per_atom": -0.107, "structure_is_from": "the Materials Project"}], "energy_above_that_mixture_meV_per_atom": 85}, "structure": {"cell": {"a": 6.291}, "sites": [["Rb", "1a", 0, 0, 0], ["Ag", "3c", 0, 0.5, 0.5], ["Hf", "1b", 0.5, 0.5, 0.5], ["S", "4e", 0.2816, 0.2816, 0.2816]], "relaxed_in": "r²SCAN+rVV10", "before_relaxation": {"source": "a calculated one from the Open Quantum Materials Database", "space_group": "P-43m", "cell": {"a": 6.364}, "sites": [["Rb", "1a", 0, 0, 0], ["Ag", "3c", 0, 0.5, 0.5], ["Hf", "1b", 0.5, 0.5, 0.5], ["S", "4e", 0.2826, 0.2826, 0.2826]]}}, "notes_on_the_results": {"notes": ["In a separate calculation of its elastic constants at 0 K, a strain lowered the structure's energy, so it came out mechanically unstable. These values are for it undistorted.", "Through its 4 S, Ag shares edges with 2 Hf, and corners with 8 Ag (Ag–S–Ag 116°). Through its 4 S, Hf shares edges with 6 Ag. That count leaves out Rb.", "No moments survive from a start with parallel spins.", "The band gap is indirect, from R to Γ. The least direct gap lies at Γ."], "on_the_method": {"known_error": "On compounds with a large volume per atom in our tests, it missed measured formation enthalpies by 0.06 eV per atom and volumes by 1.7% on average. Its competing phases and elements may have used any of our builds. Put on one zero, their energies agreed within 0.13 meV per atom in nine of ten, but about one magnetic run in fifty ended in another state."}}, "run_times": {"relaxation_and_ground_state": ["The learned potential PET-MAD, first guess at the structure, which DFT may not use (9 atoms): 14 s on 4 vCPUs (Intel Xeon).", "r²SCAN+rVV10 single point, 3 runs (9 atoms): from 13 s (32 k-points) to 21 s (54 k-points, spin-polarised) on 4 vCPUs (Intel Xeon), summing to 49 s.", "r²SCAN+rVV10 relaxation (9 atoms, 54 k-points, 5 steps): 21 s on 4 vCPUs (Intel Xeon).", "r²SCAN+rVV10 single point with band energies, 2 runs (9 atoms, 54 k-points): 10 s (bands at 4 k-points) and 18 s (bands at 19 k-points) on 4 vCPUs (Intel Xeon).", "r²SCAN+rVV10+SOC single point with band energies (9 atoms, 32 k-points, bands at 7 k-points): 18 s on 4 vCPUs (Intel Xeon).", "Together these used 8.7 vCPU-minutes."]}}